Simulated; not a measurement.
{"formula": "SrCa2Pd8Pt", "space_group": "R-3m", "property": "electric field gradients and quadrupole couplings", "method": {"name": "r²SCAN", "program": "our DFT code", "known_error": "These runs use's own PAW data, which differ from the ground state's."}, "notes": ["The gradients are for atoms at rest. Vzz is the tensor's principal value of largest size. A coupling is the size of eQVzz/h, for the isotope's tabulated quadrupole moment Q (Stone, IAEA, INDC(NDS)-0833, 2021). A site's number counts its element's sites in the structure's order.", "Spin–orbit coupling is left out, which can move the gradients at and beside Pt. In our tests it moved some heavy elements' by next to nothing, and Bi's in Bi₂Se₃ by over half.", "We haven't compared a gradient at Pt with measurement, so the known error doesn't cover it."], "caution": "Some of these results are doubtful; see the notes after them.", "values": {"sites": {"Sr": {"Vzz_1e21_V_per_m2": 5.88, "asymmetry": 0.0, "isotope": "87Sr", "quadrupole_coupling_size_MHz": 43.4, "highest_NQR_line_MHz": 7.23}, "Ca": {"Vzz_1e21_V_per_m2": 0.61, "asymmetry": 0.0, "isotope": "43Ca", "quadrupole_coupling_size_MHz": 0.602, "highest_NQR_line_MHz": 0.129}, "Pd1": {"Vzz_1e21_V_per_m2": -5.0, "asymmetry": 0.0, "isotope": "105Pd", "quadrupole_coupling_size_MHz": 79.9, "highest_NQR_line_MHz": 24.0}, "Pd2": {"Vzz_1e21_V_per_m2": -6.61, "asymmetry": 0.46, "isotope": "105Pd", "quadrupole_coupling_size_MHz": 105, "highest_NQR_line_MHz": 30.4}, "Pt": {"Vzz_1e21_V_per_m2": -18.2, "asymmetry": 0.0, "Vzz_axis": "along c"}}}, "structure": {"cell": {"a": 5.391, "c": 26.572}, "sites": [["Sr", "3a", 0, 0, 0], ["Ca", "6c", 0, 0, 0.1412], ["Pd", "6c", 0, 0, 0.3324], ["Pd", "18h", 0.1656, 0.8344, 0.2482], ["Pt", "3b", 0, 0, 0.5]], "relaxed_in": "r²SCAN", "starting_structure": "a calculated one from the Open Quantum Materials Database"}, "ground_state": {"method": "r²SCAN", "program": "our DFT code", "energy_above_hull_meV_per_atom": 0, "magnetic_order": "none"}, "notes_on_the_results": {"notes": ["By Löwdin's projections in our DFT code, Pt's d orbitals hold 9.05 electrons, and dxy + dx²−y² − (dxz + dyz)/2 − dz² is +0.18, with z along the axis of Vzz. These counts move charge from anions to cations, so they compare only between sites with like neighbours, and to about 0.03 electron. A positive imbalance makes Vzz more positive, but uneven p orbitals, which aren't counted, often outweigh it.", "The gradient at Pd1, Pd2 and Pt is what is left of large parts that cancel. In our repeats of gradients over 0.3 × 10²¹ V/m² that passed our other checks, our DFT code's and VASP's sizes differed by over a quarter at 3 of 36 sites of Pd.", "At Sr, Ca, Pd1 and Pd2, a coarser mesh of k-points may change the gradient by up to a quarter, or by 0.04 × 10²¹ V/m² where it is small."]}, "run_times": {"this_property": ["Our DFT code, r²SCAN single point with electric field gradients (12 atoms, 864 k-points): 78 s on 4 vCPUs (Intel Xeon).", "Our DFT code, r²SCAN single point with electric field gradients on a coarser k-mesh as a check (12 atoms, 500 k-points): 94 s on 4 vCPUs (Intel Xeon).", "Our DFT code, r²SCAN single point (12 atoms, 500 k-points): 46 s on 4 vCPUs (AMD EPYC).", "Together these used 15 vCPU-minutes."]}}